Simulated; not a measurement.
{"formula": "Ca2Co5C4", "space_group": "Fmmm", "property": "optical response and colour of a metal", "method": {"name": "r²SCAN", "program": "dft", "known_error": "In our tests on 21 metals, its reflectance near 633 nm missed the measured one by 4 percentage points in the median, but by 19 to 28 in copper, TiN and AuAl₂, and in an earlier test by 38 in VN."}, "notes": ["The spectrum is that of independent particles, without local fields or spin–orbit coupling. The free electrons' damping isn't calculated, but taken as 0.1 eV. The transitions between bands are smeared by 0.1 eV, and their lifetimes, which would smooth peaks and dips, are left out.", "A reflectance is a flat surface's at normal incidence, and the colour is that of its mirror reflection in daylight. They and ε are means over polarisations. The film is free-standing and has that mean ε, and the sunlight is AM1.5G. The sphere is far smaller than the wavelength, and a value for a range is a mean over photon energy.", "These are the figures of the magnetic order that is given, and can change much with that order. The plasma energy and colour can be far off if the moments are false.", "The lowest plasmon is taken as the first energy at which ε₁ rises through zero with an ε₂ under 2, or under 5 if that zero is sharp. The strongest peak of energy loss can lie far higher. Over 8 eV ε₁ often grazes zero, so the plasmon can be many eV wide, and another zero could have counted. Its energy hasn't been tested against measurement.", "The remaining notes are on the crystal's structure and ground state.", "r²SCAN puts the magnetic metals Cr, Fe and Co too low in energy beside many of their compounds, so one that has been made can seem unstable, most of all where that element is among its competing phases.", "r²SCAN can give a metal moments that are too large, or that the real one lacks, and can choose the wrong order."], "caution": "The crystal's structure or ground state is in some doubt; see the notes after the results.", "structure": {"cell": {"a": 4.975, "b": 9.499, "c": 9.923}, "sites": [["Ca", "8i", 0, 0, 0.3475], ["Co", "4a", 0, 0, 0], ["Co", "8e", 0.25, 0.25, 0], ["Co", "8f", 0.25, 0.25, 0.25], ["C", "16m", 0, 0.1598, 0.1295]], "relaxed_in": "r²SCAN", "starting_structure": "a calculated one, made by putting other elements into a structure from the Materials Project or the Crystallography Open Database and relaxing it with the learned potential PET-OMat"}, "values": {"unscreened_plasma_energy_of_free_electrons_eV": 3.12, "least_unscreened_plasma_energy_over_polarisations_eV": 2.35, "polarisation_of_plasmon_and_onset": "along a", "lowest_plasmon_eV": 12.03, "interband_onset_eV": null, "reflectance_percent": {"450 nm": 47, "550 nm": 48, "633 nm": 48, "650 nm": 48}, "permittivity_at_633_nm": {"ε1": 5.9, "ε2": 19}, "interband_ε2": {"0.5 eV": 24, "0.75 eV": 16, "1 eV": 17, "1.25 eV": 17, "1.5 eV": 19, "2 eV": 18, "3 eV": 12, "5 eV": 8.8}, "colour_CIELAB": {"L*": 75, "a*": -1, "b*": 1, "C*": 1}, "sunlight_absorbed_by_an_opaque_piece_percent": 51, "daylight_through_a_10_nm_film_percent": 26, "width_of_hyperbolic_range_eV": 0.0, "absorption_of_a_small_sphere_in_water_um2_per_um3": {"400 to 700 nm": 15, "700 to 1350 nm": 5.3}, "mean_interband_ε2_from_800_to_2500_nm": 18}, "ground_state": {"method": "r²SCAN", "program": "dft", "energy_above_hull_meV_per_atom": 175, "magnetic_order": "ferrimagnetic", "kind_of_order_is_decided_in_this_method": false}, "notes_on_the_results": {"notes": ["The free electrons' plasma energy is 3.12 eV (3.7 along a, 3.1 along b and 2.4 along c). The plasmon is given for light polarised along a, where the crystal conducts best. That polarisation's ε₁ first rises through zero at 0.89 eV, but with an ε₂ of 14 that is too damped to count as a plasmon. The lowest zero that is sharp, or has little loss, is the plasmon at 12.03 eV.", "Up to 8 eV, the mean ε₂ of the transitions between bands has local peaks of 20 at 1.6 eV and 9.1 at 5.1 eV. For light polarised along a, the ε₂ of the transitions between bands is already over 1 at 0.3 eV, the lowest energy that is looked at, so no onset is given. A clear window, in which it stays under 1 just above the plasmon, is looked for only where the plasmon lies under 5 eV.", "At 633 nm, depending on the polarisation, it reflects 48% along a, 44% along b and 53% along c, a contrast of 9 points.", "The absorption of a small sphere of it in water has no strong, clear peak between 0.5 and 5 eV, but rises to 42 μm² per μm³ by 5 eV. The sphere's plasmon needs ε₁ near −3.5 and a small ε₂.", "From 5.16 eV to 6.72 eV, ε₁ is negative for one polarisation and positive for another, and that is the widest of several such stretches. But to count as hyperbolic it has to be larger in size than ε₂ in both, and no such range is 0.05 eV wide. Within that stretch it comes nearest at 5.72 eV, where ε is −1.3 + 7.4i along a, 2.6 + 7.7i along b and −1.7 + 7.1i along c.", "The remaining notes are on the crystal's structure and ground state.", "The magnetic order is undecided, since the lowest states are too close to rank with confidence."]}, "run_times": {"this_property": ["r²SCAN single point with independent-particle optics (11 atoms, 720 k-points, 180-point k-mesh for the optics, 138 bands, k·p interpolation between the k-points, spin-polarised): 53 s on 16 vCPUs (AMD EPYC)."]}}